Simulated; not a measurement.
{"formula": "V3Fe8Al", "space_group": "P3m1", "property": "relaxed structure and formation energy", "method": {"name": "r²SCAN", "program": "dft", "known_error": "On magnetic metals in our tests, it missed measured formation enthalpies by 0.08 eV per atom and volumes by 2% on average. Its competing phases and elements may have used any of our builds. Put on one zero, their energies agreed within 0.13 meV per atom in nine of ten, but about one magnetic run in fifty ended in another state."}, "notes": ["A learned potential took the relaxation's first steps, and DFT finished it. No distortion of lower symmetry was looked for, except any that an order of spins or orbitals brings, so the crystal may be unstable against one.", "The hull is built from a list of measured and predicted phases of these elements, in the same method. Most of those were relaxed by a learned potential and then loosely by DFT, which in a few left the potential's cell as it was.", "In our tests the cohesive energies of 22 transition metals missed by 0.4 eV per atom on average, and a compound carries its elements' errors in proportion.", "The states at the Fermi level are averaged over about 0.1 eV.", "A label such as V1 counts that element's sites, in the structure's order.", "The formation energy is relative to bcc V, ferromagnetic bcc Fe and fcc Al.", "Our list of phases has no other structure of this formula, so none was compared.", "r²SCAN puts the magnetic metals Cr, Fe and Co too low in energy beside many of their compounds, so one that has been made can seem unstable, most of all where that element is among its competing phases. In our tests, the formation energies of CoSb, Co₂P, Zr₂Co, HfCo₂, FeGe, FeSi and Cr₃Si lay about 0.1 to 0.2 eV per atom above measured ones, but those of Pt's alloys with Cr or Fe (CrPt₃, FePt, FePt₃ and Fe₃Pt) lay about as far below.", "r²SCAN can give a metal moments that are too large, or that the real one lacks, and can choose the wrong order."], "structure": {"cell": {"a": 4.783, "c": 7.694}, "sites": [["V", "1a", 0, 0, 0], ["V", "1a", 0, 0, 0.3901], ["V", "1b", "1/3", "2/3", 0.5153], ["Fe", "1c", "2/3", "1/3", 0.4468], ["Fe", "1c", "2/3", "1/3", 0.9493], ["Fe", "3d", 0.4969, 0.5031, 0.1994], ["Fe", "3d", 0.8344, 0.1656, 0.6971], ["Al", "1b", "1/3", "2/3", 0.8874]], "relaxed_in": "r²SCAN", "before_relaxation": {"source": "a guess, made by putting other elements into a known structure and scaling its cell", "space_group": "P3m1", "cell": {"a": 4.792, "c": 7.979}, "sites": [["V", "1a", 0, 0, 0], ["V", "1a", 0, 0, 0.3719], ["V", "1b", "1/3", "2/3", 0.5174], ["Fe", "1c", "2/3", "1/3", 0.4335], ["Fe", "1c", "2/3", "1/3", 0.9379], ["Fe", "3d", 0.4969, 0.5031, 0.1887], ["Fe", "3d", 0.8358, 0.1642, 0.6923], ["Al", "1b", "1/3", "2/3", 0.8799]]}}, "values": {"formation_energy_eV_per_atom": -0.018, "energy_above_hull_meV_per_atom": 147, "cohesive_energy_eV_per_atom": 4.6, "band_gap_eV": 0.0, "states_at_fermi_level_per_eV_per_atom": 0.95, "unenhanced_sommerfeld_coefficient_mJ_per_K2_per_mol_of_atoms": 2.23, "density_g_per_cm3": 6.83, "volume_Å3_per_atom": 12.7, "magnetic_order": "ferrimagnetic", "kind_of_order_is_decided_in_this_method": true, "net_moment_μB_per_formula_unit": 11.57, "dimensions_of_bonding": 3, "is_polar": true, "nearest_neighbours_Å": {"Fe–Fe": 2.35, "V–Fe": 2.7, "Fe–Al": 2.76}, "neighbours": {"V1": "12 Fe (3 at 2.70, 3 at 2.79 and 6 at 2.84 Å), 3 Al at 2.89 Å and 1 V at 3.00 Å", "V2": "12 Fe (3 at 2.73, 3 at 2.80 and 6 at 2.81 Å) and 4 V (3 at 2.92 and 1 at 3.00 Å)", "V3": "12 Fe (6 at 2.77, 3 at 2.78 and 3 at 2.81 Å), 1 Al at 2.86 Å and 3 V at 2.92 Å", "Fe1": "6 Fe at 2.37 Å and 6 V (3 at 2.80 and 3 at 2.81 Å) [icosahedron]", "Fe2": "6 Fe (3 at 2.38 and 3 at 2.39 Å), 3 V at 2.79 Å and 3 Al at 2.80 Å [icosahedron]", "Fe3": "6 Fe at 2.35 to 2.44 Å, 1 Al at 2.76 Å and 5 V (1 at 2.78, 2 at 2.81 and 2 at 2.84 Å) [icosahedron]", "Fe4": "6 Fe at 2.37 to 2.41 Å, 4 V (1 at 2.70, 1 at 2.73 and 2 at 2.77 Å) and 2 Al at 2.80 Å [icosahedron]", "Al": "12 Fe (3 at 2.76 and 9 at 2.80 Å) and 4 V (1 at 2.86 and 3 at 2.89 Å)"}, "lowest_mixture_of_other_formulas": [{"formula": "VFe3", "space_group": "Immm", "share_of_atoms": 0.667, "formation_energy_eV_per_atom": -0.115, "structure_is_from": "our own calculations"}, {"formula": "Fe2VAl", "space_group": "Fm-3m", "share_of_atoms": 0.333, "formation_energy_eV_per_atom": -0.264, "structure_is_from": "the Materials Project"}], "energy_above_that_mixture_meV_per_atom": 147}, "run_times": {"relaxation_and_ground_state": ["The learned potential PET-OMat, first guess at the structure, which DFT may not use (12 atoms): 11 s on 4 vCPUs (AMD EPYC).", "r²SCAN single point (12 atoms, 75 k-points, spin-polarised): 98 s on 4 vCPUs (Intel Xeon).", "r²SCAN single point (12 atoms, 288 k-points, spin-polarised, light settings): 3.5 min on 16 vCPUs (Intel Xeon).", "r²SCAN relaxation, 3 runs (spin-polarised): from 21 s (12 atoms, 288 k-points, 7 steps) to 43 s (24 atoms, 144 k-points, 6 steps) on 16 vCPUs, summing to 99 s.", "r²SCAN single point, 23 runs (12 atoms, light settings): from 29 s (320 k-points) to 80 s (320 k-points, spin-polarised) on 4 vCPUs (Intel Xeon), summing to 24 min.", "r²SCAN single point, 42 runs (spin-polarised): from 16 s (24 atoms, 192 k-points, light settings) to 1.7 min (12 atoms, 320 k-points, light settings) on 16 vCPUs, summing to 26 min.", "r²SCAN single point, with its SCF unconverged (12 atoms, 288 k-points, spin-polarised, light settings): 9.1 min on 4 vCPUs (Intel Xeon).", "r²SCAN single point with band energies (12 atoms, 864 k-points, bands at 190 k-points, spin-polarised): 68 s on 16 vCPUs (Intel Xeon).", "Together these used 11 vCPU-hours."]}}